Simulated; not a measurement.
{"formula": "Ce2MgSi2", "space_group": "P4/mbm", "property": "electric field gradients and quadrupole couplings", "method": {"name": "r²SCAN", "program": "dft", "known_error": "In our tests on 74 crystals, none a known magnet or with a U, 83 quadrupole couplings lay typically 10% from the measured ones, but small ones can be far off, and in four salts with nearly degenerate d orbitals Fe's Mössbauer splittings were mostly 1.6 to 3 times too large."}, "notes": ["The gradients are for atoms at rest. Vzz is the tensor's principal value of largest size. A coupling is the size of eQVzz/h, for the isotope's tabulated quadrupole moment Q (Stone, IAEA, INDC(NDS)-0833, 2021).", "Spin–orbit coupling is left out, which can move the gradients at and beside Ce. In our tests it moved some heavy elements' by next to nothing, and Bi's in Bi₂Se₃ by over half.", "The remaining notes are on the crystal's structure and ground state.", "r²SCAN leaves the 4f electron of trivalent Ce at the Fermi level, which can make an insulator a metal. A partly filled 4f shell has several states in r²SCAN, and a calculation can end in one that is up to 0.1 eV per atom above the lowest.", "r²SCAN can give a metal moments that are too large, or that the real one lacks, and can choose the wrong order."], "caution": "Some of these results are doubtful; see the notes after them.", "structure": {"cell": {"a": 7.412, "c": 4.371}, "sites": [["Ce", "4g", 0.18, 0.68, 0], ["Mg", "2b", 0, 0, 0.5], ["Si", "4h", 0.3858, 0.8858, 0.5]], "relaxed_in": "r²SCAN", "starting_structure": "a calculated one from the Materials Project"}, "values": {"sites": {"Ce": {"Vzz_1e21_V_per_m2": null}, "Mg": {"Vzz_1e21_V_per_m2": -0.11, "asymmetry": 0.17, "Vzz_axis": "along c", "isotope": "25Mg", "quadrupole_coupling_size_MHz": 0.529, "highest_NQR_line_MHz": 0.158}, "Si": {"Vzz_1e21_V_per_m2": -2.94, "asymmetry": 0.51}}}, "ground_state": {"method": "r²SCAN", "program": "dft", "energy_above_hull_meV_per_atom": 0, "magnetic_order": "ferrimagnetic", "kind_of_order_is_decided_in_this_method": false}, "notes_on_the_results": {"notes": ["In 10²¹ V/m², Vzz comes out as +10.1 (asymmetry 0.25) at Ce. That isn't given as a value, since the f shell may be partly filled, and this calculation can't be relied on for which of its orbitals are filled.", "At Mg, a coarser mesh of k-points changes the gradient by 11%.", "At Si, a coarser mesh of k-points may change the gradient by up to a quarter, or by 0.04 × 10²¹ V/m² where it is small.", "The gradients are those of the magnetic state, whose order, uneven filling of the orbitals or slight distortion can give a site a gradient or an asymmetry that the structure's symmetry forbids. Where it makes a site's atoms differ, the largest is given. Vzz runs from −0.110 to −0.101 at Mg and from −2.94 to −2.80 at Si. An NQR line leaves out the hyperfine field of that order, which would split it.", "The remaining notes are on the crystal's structure and ground state.", "The magnetic order is undecided, since the lowest states are too close to rank with confidence."]}, "run_times": {"this_property": ["r²SCAN single point with electric field gradients, with its SCF unconverged, 2 runs (40 atoms, spin-polarised): 15 min (64 k-points) and 24 min (100 k-points) on 16 vCPUs (AMD EPYC).", "r²SCAN single point with electric field gradients, 2 runs (40 atoms, spin-polarised): 29 min (64 k-points) and 49 min (100 k-points) on 32 vCPUs.", "Together these used 52 vCPU-hours."]}}